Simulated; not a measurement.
{"formula": "Zn2SnTa2O8", "space_group": "C2/c", "property": "elastic stiffness", "method": {"name": "r²SCAN, from the stresses under small strains with the atoms relaxed, at 0 K", "program": "dft", "known_error": "In our tests of r²SCAN on semiconductors and insulators without moments, the bulk modulus was typically 6% from the measured one (167 crystals), and the shear modulus 4%, mostly too high (57)."}, "notes": ["The values leave out spin–orbit coupling.", "The remaining notes are on the crystal's structure and ground state.", "The gap in r²SCAN is typically 20 to 30% too narrow, by our tests."], "caution": "Some of these results are doubtful; see the notes after them.", "structure": {"cell": {"a": 20.809, "b": 5.871, "c": 5.381, "beta": 92.55}, "sites": [["Zn", "8f", 0.2211, 0.151, 0.2226], ["Sn", "4e", 0, 0.185, 0.25], ["Ta", "8f", 0.126, 0.3408, 0.7149], ["O", "8f", 0.0692, 0.1136, 0.6157], ["O", "8f", 0.0822, 0.4126, 0.0193], ["O", "8f", 0.1825, 0.3877, 0.4173], ["O", "8f", 0.199, 0.1496, 0.8539]], "relaxed_in": "r²SCAN", "starting_structure": "a calculated one from the Materials Project"}, "values": {"bulk_modulus_GPa": null, "shear_modulus_GPa": null, "young_modulus_GPa": null, "poisson_ratio": null, "elastically_stable": null, "elastic_constants_GPa": null, "density_g_per_cm3": 7.48}, "ground_state": {"method": "r²SCAN", "program": "dft", "energy_above_hull_meV_per_atom": 73, "magnetic_order": "none"}, "notes_on_the_results": {"notes": ["A strain of about 1% moves atoms by up to 0.36 Å, and that cell ends about 3 meV per atom below the relaxed crystal. So the crystal is unstable, or only a small barrier keeps it from a lower structure, and there are no reliable elastic constants. Atoms of the site Sn move furthest, one of them roughly along a, under the strain ε₂ = +1%, ε₄ = −1.5% (x along a and y in the plane of a and b).", "A linear fit to the stresses all the same gives, in GPa, C₁₁ = 174, C₁₂ = 52.8, C₁₃ = 77.2, C₂₂ = 158, C₂₃ = 93.7, C₃₃ = 192, C₄₄ = 9.1, C₅₅ = 37.3, C₆₆ = −19.8, C₁₅ = −17.6, C₂₅ = −33.0, C₃₅ = −2.0, C₄₆ = −45.4 (atoms relaxed under strains of about 1%, x along a and y in the plane of a and b). By those the crystal would be mechanically unstable, but such a fit can't show that it is. These numbers may be far off, and don't count as results.", "That fit includes the lower structure's stress, so its numbers aren't this crystal's."]}, "run_times": {"this_property": ["r²SCAN relaxation in a fixed cell for the elastic constants, 8 runs (26 atoms, 60 k-points): from 25 s (7 steps) to 2.0 min (11 steps) on 16 vCPUs, summing to 9.1 min."]}}